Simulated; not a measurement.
{"formula": "KZnF3", "space_group": "Pm-3m", "property": "band gap", "method": {"name": "HSE06, without phonons or spin–orbit coupling, but for the values that name the coupling", "program": "dft"}, "structure": {"cell": {"a": 4.046}, "sites": [["K", "1a", 0, 0, 0], ["Zn", "1b", 0.5, 0.5, 0.5], ["F", "3c", 0, 0.5, 0.5]], "relaxed_in": "r²SCAN", "starting_structure": "a calculated one from the Open Quantum Materials Database"}, "values": {"band_gap_eV": 6.36, "gap_type": "indirect", "valence_top_at": "R", "conduction_bottom_at": "Γ", "least_direct_gap_eV": 8.07, "least_direct_gap_at": "Γ", "band_gap_with_spin_orbit_eV": 6.35}, "ground_state": {"method": "r²SCAN", "program": "dft", "energy_above_hull_meV_per_atom": 0, "band_gap_eV": 4.64, "magnetic_order": "none"}, "notes_on_the_results": {"notes": ["The gap with spin–orbit coupling is HSE06's, less the 0.01 eV that the coupling takes from the gap in r²SCAN on this structure.", "The remaining notes are on the crystal's structure and ground state.", "The crystal's relaxation began in space group I4/mcm with 10 atoms in the primitive cell, and ended within 0.03 Å of the higher symmetry of space group Pm-3m."], "on_the_method": {"known_error": "In our tests on 19 halides to which it gave over 6 eV, HSE06 was 2 eV narrower than the measured gap on average."}}, "run_times": {"this_property": ["HSE06 single point with band energies (5 atoms, 5×5×5 k-mesh, bands at 2 k-points): 5 s on 16 vCPUs (Intel Xeon).", "r²SCAN+SOC single point with band energies (5 atoms, 128 k-points, with a search for the band edges over many further k-points): 7 s on 4 vCPUs (Intel Xeon).", "Together these used 1.8 vCPU-minutes.", "Of these, the runs added for a study of the band edges with spin–orbit coupling (methods run: r²SCAN+SOC) used 28 vCPU-seconds.", "A calculation may also rest on runs that weren't added for it."]}}